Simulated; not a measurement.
{"pair": "Co–Cu", "atomic_numbers": [27, 29], "series": ["Short-range repulsion between Co and another atom", "Short-range repulsion between Cu and another atom"], "about": "The energy of two neutral atoms as they're pushed together, over that of the separate atoms in the same method. It sets how an ion scatters and slows in plasma etching, sputtering and implantation. Each value is that of the lowest electronic state found with the nuclei at rest. A real collision can be too fast to stay in that state, and can eject electrons, and in a solid the neighbours change the last few eV.", "method": "All-electron calculations in PySCF, spin-unrestricted, with scalar relativity (spin-free X2C), Gaussian nuclei, density fitting and no spin–orbit coupling. The basis is Dyall's uncontracted all-electron triple-zeta one, to which we added even-tempered diffuse functions, and d and f functions in its gaps. It has no counterpoise correction. Of the functionals, r²SCAN is the main one, and only ωB97M-V has a term for dispersion.", "search": "At each distance r²SCAN searched the spins and the numbers of filled σ, π, δ and φ orbitals, in the like double-zeta basis, with real orbitals and the symmetry C2v. It moved one electron at a time, tried the neighbouring distances' configurations and orbitals, and tried opposite spins on the two atoms. The other methods ranked up to twelve of its configurations within 2 eV of its lowest, in that basis. Its own lowest few and each of theirs were then run in the triple-zeta basis, where each method gives its lowest. They all start from r²SCAN's orbitals, so they can miss a state that it puts higher or lacks, as where Hartree–Fock would part the two spins further, or slide into another of the same symmetry. No solution's stability was tested, so one may be a saddle point, and too high. For each free atom, up to eight within 2 eV were run in every method. A d-block atom was also run from every high-spin filling of its s and d orbitals, and of their hybrids. Under about 100 eV, Hartree–Fock then made a like search of its own for the pair, and gives the lower of its two results. MP2 and CCSD(T) weren't run on that search's states.", "correlated_methods": "CCSD(T) is unrestricted MP2 in the triple-zeta basis, plus the difference between CCSD(T) and MP2 in the double-zeta one, without its highest empty orbitals. For the pair it's the lowest over the configurations that are lowest in r²SCAN, ωB97M-V or MP2. A run with an amplitude over 0.6 has broken down, and isn't counted, for the pair or for an atom. CCSD(T) also needs the same Hartree–Fock determinant in both bases. So under 100 eV it isn't given where a jump in the difference between their MP2 correlation energies suggests otherwise, as at about 0.2% of points. MP2 and CCSD(T) correlate the outer 36 of the 56 electrons, and are given only at distances where a gap still lies between those and the rest. In MP2 tests of four heavy pairs that freeze shallow shells, that raised the repulsion by up to 4% at 20 to 110 eV, and by up to 16% at a few eV.", "formulas": "ZBL, Kr–C and Molière aren't calculations of this pair. They're the general screened Coulomb formulas that simulators of sputtering and implantation use, with the last two on Firsov's screening length, as in SDTrimSP's manual (Mutzke et al., report IPP 2019-02).", "numerical_checks": "A sample of 89 pairs was searched again, about twice as widely. Atoms with open d shells are the hardest to search, and there is one such atom in 39 of those pairs, and two in 14. Of the sample's 1845 distances, the second search was over 0.05 eV lower at 5 (at worst by 0.08 eV, for Mg–La at 2.2 Å, or 4% of its energy of 2.11 eV), and the first at 4 (at worst by 0.12 eV, for Br–Zr at 2 Å, or 7.1% of its energy of -1.67 eV). At 24 test geometries of 12 pairs, a much finer grid, exact integrals on the same density, and dropping fewer nearly dependent functions each moved r²SCAN's repulsion by at most 0.004 eV, and at most 0.7%.", "lab_check": "This sort of pair hasn't been checked against measurements, which we have only for pairs of noble gases. Pairs of noble gases missed our check against 26 curves of 14 pairs, which were fitted to the scattering of fast beams between 1954 and 1974, and mostly come from one review (Leonas, Sov. Phys. Usp. 15, 266 (1973)). At the middles of those curves, from 0.4 to 78 eV, r²SCAN's closest approach is off by a mean 5.4% (the mark was 5%, the signed mean is +3.7% and the worst 13%), CCSD(T)'s by 5.4% and the ZBL formula's by 9.7%. In its changes between pairs, of a mean 0.61 Å, r²SCAN is off by 21% (the mark was a third), with the right sign in 219 of the 222 over 0.1 Å.", "doubts": ["CCSD(T) puts the free Co atom's configuration that is lowest in r²SCAN 0.6 eV over another. So the two methods' curves end in unlike atoms, and r²SCAN's last few eV are less sure, as are the formulas' errors against them.", "Some of these results are doubtful; see the notes after them."], "free_atoms_in_r²SCAN": {"Co": {"spin": 3, "highest_filled_level_eV": -4.22}, "Cu": {"spin": 1, "highest_filled_level_eV": -4.91}}, "energies_eV": [{"distance_Å": 0.25, "r²SCAN": 8298.1, "LDA": 8280.2, "PBE0": 8293.8, "ωB97M-V": 8298.5, "Hartree–Fock": 8300.2, "MP2": 8303.5, "CCSD(T)": 8301.0, "ZBL": 8456.5, "Kr–C": 8476.4, "Molière": 8430.0}, {"distance_Å": 0.3, "r²SCAN": 5368.8, "LDA": 5353.4, "PBE0": 5365.8, "ωB97M-V": 5369.5, "Hartree–Fock": 5373.7, "MP2": 5373.1, "CCSD(T)": 5371.2, "ZBL": 5506.1, "Kr–C": 5571.8, "Molière": 5720.6}, {"distance_Å": 0.35, "r²SCAN": 3670.5, "LDA": 3658.3, "PBE0": 3668.0, "ωB97M-V": 3671.6, "Hartree–Fock": 3672.7, "MP2": 3675.4, "CCSD(T)": 3672.7, "ZBL": 3740.4, "Kr–C": 3812.8, "Molière": 4063.6}, {"distance_Å": 0.4, "r²SCAN": 2528.9, "LDA": 2520.2, "PBE0": 2526.9, "ωB97M-V": 2529.8, "Hartree–Fock": 2528.9, "MP2": 2532.1, "CCSD(T)": 2529.9, "ZBL": 2626.6, "Kr–C": 2690.0, "Molière": 2981.8}, {"distance_Å": 0.45, "r²SCAN": 1727.3, "LDA": 1720.4, "PBE0": 1725.7, "ωB97M-V": 1728.0, "Hartree–Fock": 1726.2, "MP2": 1729.5, "CCSD(T)": 1727.4, "ZBL": 1894.3, "Kr–C": 1944.7, "Molière": 2240.1}, {"distance_Å": 0.5, "r²SCAN": 1205.8, "LDA": 1200.7, "PBE0": 1204.8, "ωB97M-V": 1206.7, "Hartree–Fock": 1203.8, "MP2": 1207.8, "CCSD(T)": 1205.7, "ZBL": 1396.5, "Kr–C": 1434.7, "Molière": 1712.6}, {"distance_Å": 0.6, "r²SCAN": 631.0, "LDA": 628.1, "PBE0": 630.7, "ωB97M-V": 632.4, "Hartree–Fock": 629.7, "MP2": 632.8, "CCSD(T)": 631.2, "ZBL": 799.0, "Kr–C": 820.0, "Molière": 1038.6}, {"distance_Å": 0.7, "r²SCAN": 359.8, "LDA": 357.6, "PBE0": 359.9, "ωB97M-V": 361.2, "Hartree–Fock": 360.5, "MP2": 361.2, "CCSD(T)": 360.4, "ZBL": 481.7, "Kr–C": 493.3, "Molière": 651.4}, {"distance_Å": 0.8, "r²SCAN": 216.8, "LDA": 214.6, "PBE0": 217.5, "ωB97M-V": 218.5, "Hartree–Fock": 220.4, "MP2": 217.9, "CCSD(T)": 217.7, "ZBL": 301.8, "Kr–C": 308.5, "Molière": 418.0}, {"distance_Å": 0.9, "r²SCAN": 130.7, "LDA": 128.6, "PBE0": 131.7, "ωB97M-V": 132.5, "Hartree–Fock": 135.6, "MP2": 131.9, "CCSD(T)": 132.5, "ZBL": 194.8, "Kr–C": 198.7, "Molière": 272.8}, {"distance_Å": 1.0, "r²SCAN": 78.34, "LDA": 76.05, "PBE0": 79.53, "ωB97M-V": 80.23, "Hartree–Fock": 84.37, "MP2": 79.38, "CCSD(T)": 80.2, "ZBL": 128.9, "Kr–C": 131.0, "Molière": 180.3}, {"distance_Å": 1.1, "r²SCAN": 47.14, "LDA": 44.69, "PBE0": 48.49, "ωB97M-V": 48.98, "Hartree–Fock": 54.36, "MP2": 47.9, "CCSD(T)": 48.87, "ZBL": 87.03, "Kr–C": 87.83, "Molière": 120.3}, {"distance_Å": 1.2, "r²SCAN": 28.57, "LDA": 26.13, "PBE0": 29.85, "ωB97M-V": 30.23, "Hartree–Fock": 35.08, "MP2": 28.35, "CCSD(T)": 29.78, "ZBL": 59.85, "Kr–C": 59.72, "Molière": 81.02}, {"distance_Å": 1.3, "r²SCAN": 17.4, "LDA": 15.14, "PBE0": 18.64, "ωB97M-V": 19.0, "Hartree–Fock": 23.2, "MP2": 17.73, "CCSD(T)": 18.47, "ZBL": 41.83, "Kr–C": 41.05, "Molière": 54.93}, {"distance_Å": 1.4, "r²SCAN": 10.19, "LDA": 8.322, "PBE0": 11.35, "ωB97M-V": 11.74, "Hartree–Fock": 15.5, "MP2": 11.32, "CCSD(T)": 11.48, "ZBL": 29.68, "Kr–C": 28.46, "Molière": 37.46}, {"distance_Å": 1.5, "r²SCAN": 5.419, "LDA": 4.0, "PBE0": 6.552, "ωB97M-V": 6.9, "Hartree–Fock": 10.4, "MP2": 6.441, "CCSD(T)": 6.684, "ZBL": 21.35, "Kr–C": 19.87, "Molière": 25.68}, {"distance_Å": 1.6, "r²SCAN": 2.415, "LDA": 1.177, "PBE0": 3.439, "ωB97M-V": 3.731, "Hartree–Fock": 7.023, "MP2": 3.274, "CCSD(T)": 3.578, "ZBL": 15.55, "Kr–C": 13.95, "Molière": 17.68}, {"distance_Å": 1.8, "r²SCAN": -0.643, "LDA": -1.646, "PBE0": 0.179, "ωB97M-V": 0.373, "Hartree–Fock": 3.175, "MP2": -0.094, "CCSD(T)": 0.342, "ZBL": 8.538, "Kr–C": 6.975, "Molière": 8.478}, {"distance_Å": 2.0, "r²SCAN": -1.738, "LDA": -2.551, "PBE0": -1.087, "ωB97M-V": -0.984, "Hartree–Fock": 1.387, "MP2": -1.424, "CCSD(T)": -0.894, "ZBL": 4.874, "Kr–C": 3.537, "Molière": 4.116}], "closest_approach": {"about": "The turning point of a head-on collision with that energy in the centre-of-mass frame, by interpolating each method's energies.", "values": [{"energy_eV": 1, "distance_Å": {"r²SCAN": 1.669, "LDA": 1.608, "PBE0": 1.729, "ωB97M-V": 1.746, "MP2": 1.713, "CCSD(T)": 1.741, "ZBL": 2.629, "Kr–C": 2.38, "Molière": 2.399}, "formulas'_errors_in_%_of_r²SCAN's_distance": {"ZBL": 57.5, "Kr–C": 42.6, "Molière": 43.7}, "of_the_methods_but_Hartree–Fock": {"spread_in_%_of_r²SCAN's_distance": 8.2, "against_ZBL": "all stop the atoms closer together"}}, {"energy_eV": 3, "distance_Å": {"r²SCAN": 1.576, "LDA": 1.53, "PBE0": 1.618, "ωB97M-V": 1.631, "Hartree–Fock": 1.814, "MP2": 1.611, "CCSD(T)": 1.625, "ZBL": 2.183, "Kr–C": 2.049, "Molière": 2.088}, "formulas'_errors_in_%_of_r²SCAN's_distance": {"ZBL": 38.5, "Kr–C": 30.0, "Molière": 32.5}, "of_the_methods_but_Hartree–Fock": {"spread_in_%_of_r²SCAN's_distance": 6.4, "against_ZBL": "all stop the atoms closer together"}}, {"energy_eV": 10, "distance_Å": {"r²SCAN": 1.403, "LDA": 1.371, "PBE0": 1.424, "ωB97M-V": 1.431, "Hartree–Fock": 1.51, "MP2": 1.424, "CCSD(T)": 1.427, "ZBL": 1.746, "Kr–C": 1.695, "Molière": 1.755}, "formulas'_errors_in_%_of_r²SCAN's_distance": {"ZBL": 24.4, "Kr–C": 20.8, "Molière": 25.0}, "of_the_methods_but_Hartree–Fock": {"spread_in_%_of_r²SCAN's_distance": 4.3, "against_ZBL": "all stop the atoms closer together"}}, {"energy_eV": 30, "distance_Å": {"r²SCAN": 1.19, "LDA": 1.174, "PBE0": 1.199, "ωB97M-V": 1.202, "Hartree–Fock": 1.237, "MP2": 1.189, "CCSD(T)": 1.198, "ZBL": 1.397, "Kr–C": 1.385, "Molière": 1.459}, "formulas'_errors_in_%_of_r²SCAN's_distance": {"ZBL": 17.4, "Kr–C": 16.4, "Molière": 22.6}, "of_the_methods_but_Hartree–Fock": {"spread_in_%_of_r²SCAN's_distance": 2.3, "against_ZBL": "all stop the atoms closer together"}}, {"energy_eV": 100, "distance_Å": {"r²SCAN": 0.952, "LDA": 0.948, "PBE0": 0.954, "ωB97M-V": 0.956, "Hartree–Fock": 0.963, "MP2": 0.955, "CCSD(T)": 0.956, "ZBL": 1.064, "Kr–C": 1.067, "Molière": 1.147}, "formulas'_errors_in_%_of_r²SCAN's_distance": {"ZBL": 11.7, "Kr–C": 12.1, "Molière": 20.4}, "of_the_methods_but_Hartree–Fock": {"spread_in_%_of_r²SCAN's_distance": 0.8, "against_ZBL": "all stop the atoms closer together"}}, {"energy_eV": 300, "distance_Å": {"r²SCAN": 0.735, "LDA": 0.734, "PBE0": 0.735, "ωB97M-V": 0.736, "Hartree–Fock": 0.736, "MP2": 0.736, "CCSD(T)": 0.736, "ZBL": 0.801, "Kr–C": 0.806, "Molière": 0.877}, "formulas'_errors_in_%_of_r²SCAN's_distance": {"ZBL": 9.0, "Kr–C": 9.7, "Molière": 19.4}, "of_the_methods_but_Hartree–Fock": {"spread_in_%_of_r²SCAN's_distance": 0.3, "against_ZBL": "all stop the atoms closer together"}}, {"energy_eV": 1000, "distance_Å": {"r²SCAN": 0.527, "LDA": 0.527, "PBE0": 0.527, "ωB97M-V": 0.528, "Hartree–Fock": 0.527, "MP2": 0.528, "CCSD(T)": 0.527, "ZBL": 0.559, "Kr–C": 0.563, "Molière": 0.608}, "formulas'_errors_in_%_of_r²SCAN's_distance": {"ZBL": 5.9, "Kr–C": 6.8, "Molière": 15.3}, "of_the_methods_but_Hartree–Fock": {"spread_in_%_of_r²SCAN's_distance": 0.2, "against_ZBL": "all stop the atoms closer together"}}, {"energy_eV": 3000, "distance_Å": {"r²SCAN": 0.3771, "LDA": 0.3766, "PBE0": 0.377, "ωB97M-V": 0.3771, "Hartree–Fock": 0.3771, "MP2": 0.3773, "CCSD(T)": 0.3772, "ZBL": 0.3807, "Kr–C": 0.3839, "Molière": 0.399}, "formulas'_errors_in_%_of_r²SCAN's_distance": {"ZBL": 1.0, "Kr–C": 1.8, "Molière": 5.8}, "of_the_methods_but_Hartree–Fock": {"spread_in_%_of_r²SCAN's_distance": 0.2, "against_ZBL": "all stop the atoms closer together"}}]}, "momentum_transfer_cross_section": {"about": "The classical scattering integral of 1 − cos θ over the impact area, at that energy in the centre-of-mass frame, by our own quadrature. A calculated curve counts only where it's positive, so the pair's attraction is left out. The nuclear stopping is the energy that the moving atom loses to one at rest, integrated over the impact area, and so is that area times half its loss in a head-on collision. It's for the elements' mean masses, and leaves out electronic stopping.", "values": [{"energy_eV": 100, "area_Å²": {"r²SCAN": 3.29, "LDA": 3.25, "PBE0": 3.31, "ωB97M-V": 3.32, "MP2": 3.3, "CCSD(T)": 3.32, "ZBL": 4.2, "Kr–C": 4.22, "Molière": 4.8}, "formulas'_errors_in_%_of_r²SCAN's_area": {"ZBL": 27.6, "Kr–C": 28.0, "Molière": 45.7}, "nuclear_stopping": {"Co on Cu": {"energy_in_the_laboratory_eV": 193, "eV_Å²": {"r²SCAN": 317.0, "ZBL": 405.0}}, "Cu on Co": {"energy_in_the_laboratory_eV": 208, "eV_Å²": {"r²SCAN": 342.0, "ZBL": 436.0}}}}, {"energy_eV": 300, "area_Å²": {"r²SCAN": 2.05, "LDA": 2.05, "PBE0": 2.06, "ωB97M-V": 2.06, "MP2": 2.06, "CCSD(T)": 2.06, "ZBL": 2.46, "Kr–C": 2.49, "Molière": 2.93}, "formulas'_errors_in_%_of_r²SCAN's_area": {"ZBL": 19.6, "Kr–C": 21.1, "Molière": 42.4}, "nuclear_stopping": {"Co on Cu": {"energy_in_the_laboratory_eV": 578, "eV_Å²": {"r²SCAN": 593.0, "ZBL": 709.0}}, "Cu on Co": {"energy_in_the_laboratory_eV": 623, "eV_Å²": {"r²SCAN": 639.0, "ZBL": 765.0}}}}, {"energy_eV": 1000, "area_Å²": {"r²SCAN": 1.08, "LDA": 1.08, "PBE0": 1.08, "ωB97M-V": 1.08, "MP2": 1.09, "CCSD(T)": 1.08, "ZBL": 1.25, "Kr–C": 1.27, "Molière": 1.5}, "formulas'_errors_in_%_of_r²SCAN's_area": {"ZBL": 15.0, "Kr–C": 16.9, "Molière": 38.2}, "nuclear_stopping": {"Co on Cu": {"energy_in_the_laboratory_eV": 1927, "eV_Å²": {"r²SCAN": 1040.0, "ZBL": 1200.0}}, "Cu on Co": {"energy_in_the_laboratory_eV": 2078, "eV_Å²": {"r²SCAN": 1120.0, "ZBL": 1290.0}}}}, {"energy_eV": 3000, "area_Å²": {"r²SCAN": 0.573, "LDA": 0.572, "PBE0": 0.572, "ωB97M-V": 0.573, "MP2": 0.573, "CCSD(T)": 0.573, "ZBL": 0.608, "Kr–C": 0.62, "Molière": 0.698}, "formulas'_errors_in_%_of_r²SCAN's_area": {"ZBL": 6.2, "Kr–C": 8.2, "Molière": 21.9}, "nuclear_stopping": {"Co on Cu": {"energy_in_the_laboratory_eV": 5782, "eV_Å²": {"r²SCAN": 1650.0, "ZBL": 1760.0}}, "Cu on Co": {"energy_in_the_laboratory_eV": 6235, "eV_Å²": {"r²SCAN": 1780.0, "ZBL": 1890.0}}}}]}, "electronic_states": {"about": "In r²SCAN. The screening is the energy as a share of the bare nuclei's repulsion. The spin is the excess of electrons with one spin over those with the other, or 2S. Where S² is well over S(S + 1), the determinant mixes several spin states, and its spin needn't be the true ground state's. Other methods' spins are given where their lowest configuration's differs. A dipole is positive if the second atom's end is. The next configuration's energy is over the lowest's, and is given only where one that was run lies within 1 eV. It has to differ in its numbers of σ, π, δ or φ electrons, or of doubly filled orbitals.", "values": [{"distance_Å": 0.25, "screening": 0.184, "electrons": "23 σ, 24 π, 9 δ", "spin": 4, "S²": 6.02, "highest_filled_level_eV": -6.04, "dipole_D": -0.09, "next_configuration_eV": 0.16, "starts_tried": 23}, {"distance_Å": 0.3, "screening": 0.143, "electrons": "24 σ, 24 π, 8 δ", "spin": 0, "S²": 0.02, "highest_filled_level_eV": -4.41, "dipole_D": -2.48, "next_configuration_eV": 0.83, "starts_tried": 14}, {"distance_Å": 0.35, "screening": 0.114, "electrons": "24 σ, 24 π, 8 δ", "spin": 0, "S²": 0.15, "highest_filled_level_eV": -5.65, "dipole_D": -1.02, "starts_tried": 10}, {"distance_Å": 0.4, "screening": 0.0897, "electrons": "25 σ, 24 π, 7 δ", "spin": 2, "S²": 2.01, "highest_filled_level_eV": -5.98, "dipole_D": -0.47, "next_configuration_eV": 0.86, "starts_tried": 14}, {"distance_Å": 0.45, "screening": 0.0689, "electrons": "24 σ, 24 π, 8 δ", "spin": 0, "S²": 0.0, "highest_filled_level_eV": -5.51, "dipole_D": -1.24, "next_configuration_eV": 0.27, "starts_tried": 14}, {"distance_Å": 0.5, "screening": 0.0535, "electrons": "25 σ, 23 π, 8 δ", "spin": 2, "S²": 2.01, "highest_filled_level_eV": -5.43, "dipole_D": -0.48, "spin_in_other_methods": {"LDA": 0, "PBE0": 0, "ωB97M-V": 0, "MP2": 0, "CCSD(T)": 0}, "next_configuration_eV": 0.09, "starts_tried": 12}, {"distance_Å": 0.6, "screening": 0.0336, "electrons": "25 σ, 23 π, 8 δ", "spin": 2, "S²": 2.01, "highest_filled_level_eV": -5.43, "dipole_D": -0.56, "next_configuration_eV": 0.32, "starts_tried": 12}, {"distance_Å": 0.7, "screening": 0.0223, "electrons": "25 σ, 23 π, 8 δ", "spin": 2, "S²": 2.01, "highest_filled_level_eV": -5.5, "dipole_D": -0.76, "next_configuration_eV": 0.49, "starts_tried": 11}, {"distance_Å": 0.8, "screening": 0.0154, "electrons": "25 σ, 23 π, 8 δ", "spin": 2, "S²": 2.22, "highest_filled_level_eV": -5.3, "dipole_D": -1.47, "spin_in_other_methods": {"Hartree–Fock": 4}, "next_configuration_eV": 0.23, "starts_tried": 20}, {"distance_Å": 0.9, "screening": 0.0104, "electrons": "25 σ, 23 π, 8 δ", "spin": 4, "S²": 6.01, "highest_filled_level_eV": -5.08, "dipole_D": -0.27, "spin_in_other_methods": {"LDA": 0, "PBE0": 0}, "next_configuration_eV": 0.04, "starts_tried": 21}, {"distance_Å": 1.0, "screening": 0.00695, "electrons": "24 σ, 24 π, 8 δ", "spin": 0, "S²": 1.43, "highest_filled_level_eV": -4.36, "dipole_D": -1.99, "spin_in_other_methods": {"MP2": 4}, "next_configuration_eV": 0.13, "starts_tried": 22}, {"distance_Å": 1.1, "screening": 0.0046, "electrons": "24 σ, 24 π, 8 δ", "spin": 0, "S²": 0.79, "highest_filled_level_eV": -3.9, "dipole_D": -1.97, "spin_in_other_methods": {"Hartree–Fock": 2, "MP2": 2, "CCSD(T)": 2}, "next_configuration_eV": 0.17, "starts_tried": 19}, {"distance_Å": 1.2, "screening": 0.00304, "electrons": "24 σ, 24 π, 8 δ", "spin": 0, "S²": 0.0, "highest_filled_level_eV": -3.49, "dipole_D": -2.09, "spin_in_other_methods": {"Hartree–Fock": 4}, "next_configuration_eV": 0.21, "starts_tried": 17}, {"distance_Å": 1.3, "screening": 0.00201, "electrons": "25 σ, 23 π, 8 δ", "spin": 2, "S²": 2.05, "highest_filled_level_eV": -3.58, "dipole_D": -1.13, "spin_in_other_methods": {"LDA": 0, "ωB97M-V": 0, "Hartree–Fock": 4, "MP2": 0, "CCSD(T)": 0}, "next_configuration_eV": 0.03, "starts_tried": 21}, {"distance_Å": 1.4, "screening": 0.00127, "electrons": "25 σ, 24 π, 7 δ", "spin": 2, "S²": 2.11, "highest_filled_level_eV": -3.42, "dipole_D": -1.2, "spin_in_other_methods": {"Hartree–Fock": 4}, "next_configuration_eV": 0.04, "starts_tried": 21}, {"distance_Å": 1.5, "screening": 0.000721, "electrons": "25 σ, 24 π, 7 δ", "spin": 2, "S²": 2.08, "highest_filled_level_eV": -3.41, "dipole_D": -1.08, "spin_in_other_methods": {"Hartree–Fock": 4}, "next_configuration_eV": 0.19, "starts_tried": 23}, {"distance_Å": 1.6, "screening": 0.000343, "electrons": "25 σ, 24 π, 7 δ", "spin": 2, "S²": 2.06, "highest_filled_level_eV": -3.44, "dipole_D": -0.97, "spin_in_other_methods": {"Hartree–Fock": 4}, "next_configuration_eV": 0.18, "starts_tried": 23}, {"distance_Å": 1.8, "screening": -0.000103, "electrons": "25 σ, 24 π, 7 δ", "spin": 2, "S²": 2.04, "highest_filled_level_eV": -3.53, "dipole_D": -0.85, "spin_in_other_methods": {"Hartree–Fock": 4}, "next_configuration_eV": 0.09, "starts_tried": 23}, {"distance_Å": 2.0, "screening": -0.000308, "electrons": "25 σ, 24 π, 7 δ", "spin": 2, "S²": 2.04, "highest_filled_level_eV": -3.59, "dipole_D": -0.81, "spin_in_other_methods": {"Hartree–Fock": 4}, "next_configuration_eV": 0.02, "starts_tried": 24}]}, "convergence_with_the_basis": [{"distance_Å": 0.4, "r²SCAN_eV": {"double_zeta": 2579.7, "triple_zeta": 2528.9, "quadruple_zeta": 2526.0}, "triple_over_quadruple_in_%": 0.1}, {"distance_Å": 0.7, "r²SCAN_eV": {"double_zeta": 368.3, "triple_zeta": 359.8, "quadruple_zeta": 359.0}, "triple_over_quadruple_in_%": 0.2}, {"distance_Å": 1.2, "r²SCAN_eV": {"double_zeta": 28.98, "triple_zeta": 28.57, "quadruple_zeta": 28.54}, "triple_over_quadruple_in_%": 0.1}, {"distance_Å": 1.6, "r²SCAN_eV": {"double_zeta": 2.45, "triple_zeta": 2.415, "quadruple_zeta": 2.417}, "triple_over_quadruple_in_%": -0.1}], "against_VASP": {"about": "How close VASP's PAW files can come. These are other runs than those above: r²SCAN without spin and with Fermi smearing of 0.3 eV, for the pair and its atoms, so that both codes treat spin and occupations alike. The values are free energies. VASP had its PBE-made files, a cubic box of 11 Å and the stated cutoff. Its error is against PySCF with all electrons, and includes those of its frozen cores, its overlapping spheres, its cutoff and its box, and that of PySCF's basis. The box's reached 3.5% in tests with Cs, at 3 eV. VASP's error is given as a percentage only where the all-electron repulsion is over 3 eV. A null is a run that didn't converge or finish, as VASP's may not where its spheres overlap far.", "values": [{"distance_Å": 0.9, "all_electrons_eV": 129.3, "VASP_eV": {"Co and Cu at 400 eV": 34.37, "Co_pv and Cu_pv at 400 eV": 129.5, "Co_sv_GW and Cu_sv_GW at 900 eV": 165.8}, "error_in_%": {"Co and Cu at 400 eV": -73.4, "Co_pv and Cu_pv at 400 eV": 0.2, "Co_sv_GW and Cu_sv_GW at 900 eV": 28.2}}, {"distance_Å": 1.0, "all_electrons_eV": 76.75, "VASP_eV": {"Co and Cu at 400 eV": 20.47, "Co_pv and Cu_pv at 400 eV": 68.64, "Co_sv_GW and Cu_sv_GW at 900 eV": 89.24}, "error_in_%": {"Co and Cu at 400 eV": -73.3, "Co_pv and Cu_pv at 400 eV": -10.6, "Co_sv_GW and Cu_sv_GW at 900 eV": 16.3}}, {"distance_Å": 1.1, "all_electrons_eV": 45.36, "VASP_eV": {"Co and Cu at 400 eV": 14.43, "Co_pv and Cu_pv at 400 eV": 39.4, "Co_sv_GW and Cu_sv_GW at 900 eV": 49.61}, "error_in_%": {"Co and Cu at 400 eV": -68.2, "Co_pv and Cu_pv at 400 eV": -13.1, "Co_sv_GW and Cu_sv_GW at 900 eV": 9.4}}, {"distance_Å": 1.2, "all_electrons_eV": 26.77, "VASP_eV": {"Co and Cu at 400 eV": 10.94, "Co_pv and Cu_pv at 400 eV": 24.58, "Co_sv_GW and Cu_sv_GW at 900 eV": 28.06}, "error_in_%": {"Co and Cu at 400 eV": -59.1, "Co_pv and Cu_pv at 400 eV": -8.2, "Co_sv_GW and Cu_sv_GW at 900 eV": 4.8}}, {"distance_Å": 1.3, "all_electrons_eV": 15.64, "VASP_eV": {"Co and Cu at 400 eV": 8.142, "Co_pv and Cu_pv at 400 eV": 15.94, "Co_sv_GW and Cu_sv_GW at 900 eV": 15.99}, "error_in_%": {"Co and Cu at 400 eV": -47.9, "Co_pv and Cu_pv at 400 eV": 1.9, "Co_sv_GW and Cu_sv_GW at 900 eV": 2.3}}, {"distance_Å": 1.4, "all_electrons_eV": 8.747, "VASP_eV": {"Co and Cu at 400 eV": 5.55, "Co_pv and Cu_pv at 400 eV": 9.901, "Co_sv_GW and Cu_sv_GW at 900 eV": 8.884}, "error_in_%": {"Co and Cu at 400 eV": -36.5, "Co_pv and Cu_pv at 400 eV": 13.2, "Co_sv_GW and Cu_sv_GW at 900 eV": 1.6}}, {"distance_Å": 1.5, "all_electrons_eV": 4.36, "VASP_eV": {"Co and Cu at 400 eV": 3.227, "Co_pv and Cu_pv at 400 eV": 5.391, "Co_sv_GW and Cu_sv_GW at 900 eV": 4.444}, "error_in_%": {"Co and Cu at 400 eV": -26.0, "Co_pv and Cu_pv at 400 eV": 23.7, "Co_sv_GW and Cu_sv_GW at 900 eV": 1.9}}, {"distance_Å": 1.6, "all_electrons_eV": 1.556, "VASP_eV": {"Co and Cu at 400 eV": 1.276, "Co_pv and Cu_pv at 400 eV": 2.142, "Co_sv_GW and Cu_sv_GW at 900 eV": 1.606}}, {"distance_Å": 1.8, "all_electrons_eV": -1.296, "VASP_eV": {"Co and Cu at 400 eV": -1.246, "Co_pv and Cu_pv at 400 eV": -1.189, "Co_sv_GW and Cu_sv_GW at 900 eV": -1.28}}, {"distance_Å": 2.0, "all_electrons_eV": -2.262, "VASP_eV": {"Co and Cu at 400 eV": -2.223, "Co_pv and Cu_pv at 400 eV": -2.231, "Co_sv_GW and Cu_sv_GW at 900 eV": -2.252}}, {"distance_Å": 2.2, "all_electrons_eV": -2.415, "VASP_eV": {"Co and Cu at 400 eV": -2.384, "Co_pv and Cu_pv at 400 eV": -2.39, "Co_sv_GW and Cu_sv_GW at 900 eV": -2.404}}]}, "notes_on_the_results": {"doubts": ["At 0.8, 0.9, 1, 1.4 Å a coupled-cluster amplitude is over 0.25, so one determinant describes the pair poorly, and MP2 and CCSD(T) are less sure there."]}, "run_times": ["a free atom's levels in PySCF, in r²SCAN and then Hartree–Fock, to choose its frozen core, 2 runs (1 atoms): 3 to 7 s each on 16 vCPUs (AMD EPYC).", "all-electron runs of a free atom in PySCF: a search of its configurations in r²SCAN, and then LDA, PBE0, ωB97M-V, Hartree–Fock, MP2 and CCSD(T), 2 runs (1 atoms): 32 to 148 s each on 16 vCPUs (AMD EPYC).", "all-electron runs of the pair at each distance in PySCF: a search of its configurations in r²SCAN, and then LDA, PBE0, ωB97M-V, Hartree–Fock, MP2 and CCSD(T) (2 atoms): 5,355 s on 32 vCPUs (AMD EPYC).", "a search of the pair's configurations, in all-electron Hartree–Fock in PySCF (2 atoms): 1,899 s on 16 vCPUs (AMD EPYC).", "all-electron runs of a free atom in PySCF, from each high-spin filling of its s and d orbitals: r²SCAN, LDA, PBE0, ωB97M-V, Hartree–Fock, MP2 and CCSD(T), 2 runs (1 atoms): 25 to 153 s each on 16 vCPUs (Intel Xeon).", "all-electron r²SCAN single points without spin in PySCF, of the pair and its atoms (2 atoms): 133 s on 16 vCPUs (AMD EPYC)."]}